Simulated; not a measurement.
{"material": "amorphous SiO₂/largely crystalline HfO₂ with an oxide layer of 75% Be and 25% Ta", "family": "dipole layers between amorphous silica and largely crystalline hafnia", "design": {"dopant": "Be", "codopant": "Ta", "share": 25}, "added_cations_1e14_per_cm2": {"Be": 5.44, "Ta": 1.81}, "method": "Learned potentials made this structure. NEP89 quenched the two films, and PET-MAD relaxed them, and then, with every mass set to 25 u, melted the middle of the stack at 5000 K, held it at 3200 K for 4.5 ps, cooled it to 1400 K in 9 ps and then to 100 K, and relaxed it. r²SCAN at 500 eV (PAW, Γ point, dipole correction) then relaxed it for up to 12 steps, towards 0.12 eV/Å. Atoms tagged 0 stayed where the potentials put them, and those tagged 2 moved as one body. The undoped stacks' and crystalline oxides' values were calculated beforehand in the DFT code, with the same PAW files. A threshold shift is the vacuum step of a blank, which is the same stack with a layer of HfO₂, less this stack's.", "check_against_measurements": "This method missed its check: for six elements, differences between mean shifts were 0.32 V off, where 0.25 was allowed and predicting no change gives 0.44. That supports a large change's direction, and not its size. The other quantities are unchecked. No measured shift was compared for Be.", "limits": "There is no silicon channel, gate metal or fixed charge, and the layer was put at the interface by hand. The potentials have no explicit long-range electrostatics. PET-MAD's energies favour large dipoles more than r²SCAN's do, so it probably exaggerates differences between layers. The slab's free faces can set its gap. The melt's height is fixed by an assumed volume for each oxide, which the added thickness mostly repeats.", "note": "This is one small glass. Its step scatters from glass to glass by 0.6 to 1.2 V, depending on the layer, so only the mean of many is a prediction. A state's shares are as the DFT code divides it among the atoms, and another division would give other shares.", "zero_of_the_shifts": "The blank only adds HfO₂ to HfO₂, which should shift nothing, yet its vacuum step lies 0.26 ± 0.05 V from that of the stack with no layer, for an unknown cause. So the zero of these shifts is unsure by about that much, and those from the blank were mostly more negative than the measured ones.", "threshold_shift_of_all_cells_V": {"mean": 0.172, "standard_error": 0.075, "cells": 128, "mean_from_the_stack_with_no_layer": 0.437}, "r2SCAN": {"vacuum_step_hafnia_less_silica_eV": -0.383, "slab_gap_eV": 3.217, "highest_filled_state_shares": {"Si": 0.0, "O": 0.96, "Hf": 0.04, "Ta": 0.0, "Be": 0.0}, "lowest_empty_state_shares": {"Si": 0.01, "O": 0.35, "Hf": 0.02, "Ta": 0.6, "Be": 0.02}, "threshold_shift_V": -1.638, "largest_force_left_eV_per_angstrom": 0.09, "dopants": {"Be": {"effective_coordination_number": 3.05, "oxygen_bond_angstrom": 1.579, "share_of_its_oxygens_on_Si": 0.24, "share_of_its_oxygens_on_Hf": 0.76}, "Ta": {"effective_coordination_number": 5.02, "oxygen_bond_angstrom": 1.958, "share_of_its_oxygens_on_Si": 0.27, "share_of_its_oxygens_on_Hf": 0.73}}, "Si_O_Si_bridges": 42, "oxygens_on_one_Si": 12, "O_O_bonds": 0}, "structure_from_the_learned_potentials": {"cell_angstrom": [10.5, 10.5, 28.0], "elements": "Si O O Si O O Si O O O O O O O O O O O Si Si O Si O O O O Si Si O O Si O O Si Si O Si O Si Si O O O O Si Si O O O O O O O Si Si O O O Si Si Si O O Si O O O Si O O O Si O Hf Hf O Hf O O O Hf O O Hf O O O O O O Hf Hf Hf O O O O Hf O Hf Hf O O Hf Hf O O Hf O Hf Hf O Hf O Hf O Hf O O O O O Hf O O Hf O O O Hf O O O O O O O O O O O Hf O Hf Ta O Be O Be O Be O O Be O Be O O O Be Ta O O", "tags": "1101100101110010011011110110010001000101000001111001001000110110100010101112221221122122211212112222111212211222211211112211221211212112212211121111111111111111111", "positions_angstrom": [[2.872, 9.366, 10.96], [3.395, 6.665, 9.777], [6.627, 9.704, 5.394], [8.564, 0.663, 10.466], [7.769, 6.59, 12.293], [6.718, 4.893, 7.588], [4.509, 2.993, 8.301], [5.874, 2.967, 9.174], [7.6, 8.615, 7.686], [7.741, 2.07, 10.935], [5.335, 6.012, 11.41], [9.318, 8.337, 9.852], [5.556, 5.339, 5.251], [1.045, 4.351, 5.912], [3.986, 9.796, 9.863], [8.348, 3.036, 8.252], [1.243, 9.675, 5.525], [7.528, 4.77, 10.26], [1.366, 5.117, 12.233], [0.204, 8.68, 6.302], [3.514, 8.127, 11.764], [9.565, 9.897, 14.243], [4.032, 2.442, 12.163], [2.886, 5.717, 12.319], [4.457, 6.346, 7.371], [9.332, 9.557, 15.831], [3.809, 6.59, 11.336], [7.862, 9.688, 6.471], [9.864, 2.401, 6.215], [1.382, 4.591, 10.674], [4.021, 10.445, 8.411], [7.293, 3.114, 5.803], [2.915, 6.08, 5.278], [0.882, 3.22, 9.927], [3.371, 5.82, 8.433], [4.822, 3.277, 6.722], [7.117, 3.914, 8.832], [1.396, 9.149, 10.31], [1.555, 5.878, 6.167], [6.889, 6.223, 11.0], [3.652, 4.265, 8.851], [3.831, 10.454, 5.29], [1.917, 5.953, 7.749], [3.85, 1.557, 8.5], [6.113, 4.17, 6.25], [2.612, 1.731, 12.07], [6.908, 7.388, 9.881], [8.675, 6.826, 14.781], [3.897, 6.774, 14.995], [1.891, 1.73, 6.144], [5.171, 9.845, 7.429], [1.788, 2.076, 10.715], [8.015, 0.734, 6.96], [0.844, 2.901, 6.648], [7.716, 7.558, 13.662], [9.223, 9.119, 5.793], [2.683, 10.059, 7.575], [0.941, 3.118, 8.262], [0.045, 9.332, 9.434], [7.796, 8.614, 9.311], [2.395, 0.167, 6.089], [5.127, 4.134, 14.077], [9.076, 0.445, 11.989], [8.362, 2.306, 6.781], [2.757, 0.06, 12.065], [4.749, 7.971, 5.372], [0.517, 7.113, 5.91], [4.431, 6.442, 5.756], [9.888, 0.348, 9.536], [0.293, 8.938, 7.909], [9.872, 3.103, 10.347], [5.069, 9.499, 5.83], [8.488, 8.98, 13.434], [6.405, 2.23, 18.636], [9.888, 5.159, 14.303], [3.698, 9.025, 20.93], [4.815, 7.276, 21.218], [6.18, 0.274, 22.691], [10.198, 3.438, 18.932], [3.696, 5.53, 20.93], [4.813, 0.275, 21.216], [7.357, 0.398, 18.725], [2.923, 6.196, 17.815], [7.479, 9.019, 22.319], [3.698, 2.027, 20.928], [0.758, 8.21, 17.549], [8.948, 5.522, 20.93], [6.224, 2.019, 20.732], [8.623, 0.269, 22.741], [8.084, 4.242, 15.355], [6.348, 3.378, 15.537], [2.23, 9.024, 22.323], [9.589, 7.574, 16.647], [3.374, 3.777, 22.742], [9.122, 5.977, 17.629], [2.336, 0.164, 18.284], [8.623, 3.768, 22.74], [4.813, 3.778, 21.216], [8.628, 7.271, 22.747], [7.475, 2.019, 22.317], [2.495, 10.269, 14.374], [5.307, 4.806, 16.444], [0.176, 1.457, 16.804], [2.227, 2.026, 22.318], [2.326, 7.129, 16.223], [0.931, 3.776, 22.692], [8.95, 9.019, 20.929], [8.97, 0.364, 17.443], [6.042, 7.02, 18.859], [10.067, 7.271, 21.222], [10.063, 3.771, 21.217], [0.978, 9.014, 20.739], [7.478, 5.52, 22.319], [4.839, 0.6, 19.035], [6.492, 8.944, 18.595], [3.379, 7.278, 22.749], [9.037, 4.042, 17.405], [8.282, 8.722, 17.831], [0.584, 6.536, 15.458], [8.818, 3.648, 12.722], [6.226, 9.017, 20.735], [6.186, 7.271, 22.692], [1.005, 1.862, 18.594], [2.343, 2.965, 17.571], [6.181, 3.774, 22.69], [2.227, 5.526, 22.322], [10.122, 0.362, 19.061], [0.974, 2.019, 20.734], [4.826, 3.664, 19.117], [1.709, 2.94, 15.358], [6.226, 5.521, 20.734], [7.918, 2.198, 17.078], [0.976, 5.52, 20.736], [7.275, 4.204, 18.573], [0.617, 9.627, 13.961], [3.374, 0.277, 22.741], [8.947, 2.018, 20.926], [2.59, 9.226, 16.288], [0.936, 7.27, 22.697], [0.932, 0.276, 22.692], [5.192, 9.421, 17.095], [3.716, 4.432, 17.629], [5.273, 1.979, 16.889], [10.064, 0.27, 21.217], [4.034, 0.376, 17.286], [7.429, 10.101, 9.926], [6.594, 5.561, 19.168], [0.041, 3.948, 15.864], [4.781, 7.983, 14.419], [1.159, 4.105, 13.539], [1.656, 9.442, 17.561], [2.972, 4.431, 15.593], [3.049, 1.208, 15.74], [8.668, 3.576, 11.059], [1.922, 1.721, 13.578], [5.058, 2.95, 13.115], [0.098, 6.046, 12.588], [6.43, 2.117, 13.663], [9.09, 1.014, 14.347], [4.304, 5.192, 15.006], [8.182, 1.907, 12.963], [4.101, 9.321, 14.147], [6.228, 7.696, 14.114]]}, "structure_after_r2SCAN": {"cell_angstrom": [10.5, 10.5, 28.0], "elements": "Si O O Si O O Si O O O O O O O O O O O Si Si O Si O O O O Si Si O O Si O O Si Si O Si O Si Si O O O O Si Si O O O O O O O Si Si O O O Si Si Si O O Si O O O Si O O O Si O Hf Hf O Hf O O O Hf O O Hf O O O O O O Hf Hf Hf O O O O Hf O Hf Hf O O Hf Hf O O Hf O Hf Hf O Hf O Hf O Hf O O O O O Hf O O Hf O O O Hf O O O O O O O O O O O Hf O Hf Ta O Be O Be O Be O O Be O Be O O O Be Ta O O", "tags": "1101100101110010011011110110010001000101000001111001001000110110100010101112221221122122211212112222111212211222211211112211221211212112212211121111111111111111111", "positions_angstrom": [[2.883, 9.282, 10.911], [3.364, 6.671, 9.774], [6.627, 9.704, 5.394], [8.514, 0.529, 10.507], [7.675, 6.377, 12.279], [6.718, 4.893, 7.588], [4.509, 2.993, 8.301], [5.881, 2.949, 9.152], [7.6, 8.615, 7.686], [7.754, 1.963, 10.942], [5.267, 5.914, 11.357], [9.307, 8.244, 9.826], [5.556, 5.339, 5.251], [1.045, 4.351, 5.912], [3.996, 9.74, 9.832], [8.348, 3.036, 8.252], [1.243, 9.675, 5.525], [7.483, 4.708, 10.254], [1.346, 5.009, 12.169], [0.204, 8.68, 6.302], [3.54, 8.093, 11.772], [9.499, 9.63, 14.091], [3.93, 2.381, 11.994], [2.803, 5.729, 12.316], [4.457, 6.346, 7.371], [9.448, 9.141, 15.652], [3.768, 6.547, 11.337], [7.862, 9.688, 6.471], [9.864, 2.401, 6.215], [1.492, 4.471, 10.629], [4.021, 10.445, 8.411], [7.293, 3.114, 5.803], [2.915, 6.08, 5.278], [0.862, 3.155, 9.906], [3.371, 5.82, 8.433], [4.822, 3.277, 6.722], [7.117, 3.914, 8.832], [1.403, 9.046, 10.281], [1.555, 5.878, 6.167], [6.822, 6.118, 10.962], [3.652, 4.265, 8.851], [3.831, 10.454, 5.29], [1.917, 5.953, 7.749], [3.85, 1.557, 8.5], [6.113, 4.17, 6.25], [2.534, 1.63, 11.983], [6.887, 7.3, 9.86], [8.504, 6.493, 14.716], [3.867, 6.624, 14.974], [1.891, 1.73, 6.144], [5.171, 9.845, 7.429], [1.67, 1.916, 10.643], [8.015, 0.734, 6.96], [0.844, 2.901, 6.648], [7.602, 7.332, 13.634], [9.223, 9.119, 5.793], [2.683, 10.059, 7.575], [0.941, 3.118, 8.262], [0.032, 9.258, 9.448], [7.78, 8.528, 9.306], [2.395, 0.167, 6.089], [4.873, 3.895, 14.06], [8.968, 0.28, 12.04], [8.362, 2.306, 6.781], [2.762, -0.028, 12.004], [4.749, 7.971, 5.372], [0.517, 7.113, 5.91], [4.431, 6.442, 5.756], [9.858, 0.262, 9.601], [0.293, 8.938, 7.909], [9.854, 3.151, 10.312], [5.069, 9.499, 5.83], [8.43, 8.688, 13.315], [6.258, 1.68, 18.376], [9.767, 4.922, 14.114], [3.55, 8.441, 20.642], [4.667, 6.693, 20.93], [6.032, -0.31, 22.403], [10.015, 2.933, 18.736], [3.548, 4.946, 20.642], [4.665, -0.308, 20.928], [7.234, -0.121, 18.471], [2.849, 6.017, 17.832], [7.331, 8.435, 22.031], [3.55, 1.444, 20.64], [0.674, 7.765, 17.438], [8.8, 4.939, 20.642], [6.076, 1.436, 20.444], [8.475, -0.314, 22.453], [7.874, 3.815, 15.182], [6.114, 3.064, 15.479], [2.082, 8.44, 22.035], [9.493, 7.145, 16.548], [3.226, 3.194, 22.454], [9.059, 5.488, 17.462], [2.235, -0.229, 18.06], [8.475, 3.184, 22.452], [4.665, 3.195, 20.928], [8.48, 6.688, 22.459], [7.327, 1.435, 22.029], [2.379, 10.086, 14.215], [5.075, 4.478, 16.409], [-0.022, 1.169, 16.594], [2.08, 1.442, 22.03], [2.206, 6.727, 16.129], [0.784, 3.192, 22.404], [8.802, 8.435, 20.641], [8.83, -0.068, 17.181], [5.916, 6.503, 18.597], [9.919, 6.687, 20.934], [9.915, 3.187, 20.929], [0.831, 8.431, 20.451], [7.33, 4.936, 22.031], [4.742, -0.064, 18.721], [6.29, 8.449, 18.307], [3.231, 6.694, 22.461], [8.914, 3.552, 17.182], [8.066, 8.272, 17.481], [0.457, 6.22, 15.28], [8.803, 3.457, 12.704], [6.078, 8.434, 20.447], [6.038, 6.688, 22.404], [0.885, 1.41, 18.335], [2.103, 2.765, 17.406], [6.034, 3.19, 22.402], [2.079, 4.943, 22.034], [10.02, -0.153, 18.751], [0.826, 1.436, 20.446], [4.657, 3.082, 18.85], [1.622, 2.788, 15.251], [6.078, 4.938, 20.446], [7.76, 1.734, 16.872], [0.828, 4.936, 20.448], [7.077, 3.713, 18.232], [0.526, 9.509, 13.647], [3.226, -0.306, 22.453], [8.799, 1.435, 20.638], [2.369, 8.896, 16.066], [0.788, 6.687, 22.409], [0.784, -0.308, 22.404], [5.016, 8.822, 16.773], [3.499, 4.201, 17.64], [5.154, 1.422, 16.611], [9.916, -0.314, 20.929], [3.904, -0.156, 16.962], [7.384, 9.99, 9.946], [6.464, 5.056, 18.892], [-0.136, 3.614, 15.608], [4.736, 7.907, 14.556], [1.17, 3.976, 13.436], [1.5, 9.046, 17.39], [2.716, 4.462, 15.622], [2.799, 0.95, 15.649], [8.645, 3.403, 11.085], [1.848, 1.592, 13.477], [4.937, 2.809, 13.004], [-0.013, 5.834, 12.435], [6.272, 1.945, 13.513], [8.854, 0.683, 14.373], [4.177, 5.02, 15.021], [8.081, 1.746, 13.022], [4.118, 9.311, 14.254], [6.134, 7.578, 14.082]]}, "run_times": ["melt and quench of 2 cells with the learned potential PET-MAD, 64 runs (163 atoms): 3,108 to 7,064 s each on 4 vCPUs (AMD EPYC).", "r²SCAN relaxation, 128 runs (163 atoms): 104 to 1,560 s each on 16 vCPUs (AMD EPYC, Intel Xeon).", "HSE06 single point, 4 runs (163 atoms): 369 to 661 s each on 16 vCPUs (AMD EPYC, Intel Xeon)."]}